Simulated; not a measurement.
{"formula": "CdSiP2", "space_group": "I-42d", "property": "a first look at the phonon spectrum and its stability", "method": {"name": "harmonic phonons in a learned potential, starting from the crystal as relaxed in r²SCAN", "program": "the learned potential PET-OMat", "settings": {"potential": "PET-OMat"}, "run_in": "PET-OMat", "by_quantity": ["standard entropy: PET-OMat, harmonic, on a structure that the potential relaxed and DFT didn't, at 298 K", "heat capacity: PET-OMat, harmonic, at constant volume, on a structure that the potential relaxed and DFT didn't, at 298 K", "highest phonon at Γ without LO–TO splitting: PET-OMat, harmonic, on a structure that the potential relaxed and DFT didn't"], "in_general": "The potential, and not DFT, relaxes the crystal. Force constants come from moving each atom in a supercell. A potential has no electric fields or spins, so the LO–TO splitting is missing. In PET-MAD, 14 of 217 non-magnetic crystals known at room temperature have imaginary modes, and nine in ten of the stable ones' entropies lie within 8% of measured ones (CRC Handbook; Robie and Hemingway, 1995). The potential gives the forces, and no DFT is run. Our own scripts relax the crystal, and find the force constants and frequencies at the calculated wavevectors. phonopy interpolates, and the scripts sum over its modes."}, "notes": ["Dispersion: every mode's frequency in cm⁻¹ along three lines from Γ, in the reciprocal axes of the conventional cell, up to the wave that doubles the primitive cell. A point with * is interpolated."], "structure": {"cell": {"a": 5.696, "c": 10.476}, "sites": [["Cd", "4a", 0, 0, 0], ["Si", "4b", 0, 0, 0.5], ["P", "8d", 0.2963, 0.25, 0.125]], "relaxed_in": "r²SCAN", "starting_structure": "a calculated one from the Open Quantum Materials Database"}, "values": {"has_no_imaginary_phonon_by_a_learned_potential": true, "lowest_optical_phonon_at_Γ_(negative_if_imaginary)_by_a_learned_potential_in_cm⁻¹": 69, "highest_phonon_at_Γ_without_the_LO_shift_by_a_learned_potential_in_cm⁻¹": 460, "lowest_phonon_among_the_waves_that_double_the_cell_(negative_if_imaginary)_by_a_learned_potential_in_cm⁻¹": 54, "most_imaginary_phonon_(negative_or_0_if_there_is_none)_by_a_learned_potential_in_cm⁻¹": 0, "top_of_the_phonon_spectrum_by_a_learned_potential_in_cm⁻¹": 478, "mean_phonon_frequency_by_a_learned_potential_in_cm⁻¹": 254, "ratio_of_the_lowest_phonon_gap's_upper_edge_to_its_lower_(1_if_there_is_no_gap)_by_a_learned_potential": 1.15, "zero-point_energy_by_a_learned_potential_in_meV_per_atom": 47.2, "vibrational_entropy_at_298_K_by_a_learned_potential_in_J/(K·mol_of_atoms)": 27.2, "harmonic_heat_capacity_at_298_K_by_a_learned_potential_in_J/(K·mol_of_atoms)": 21.5}, "notes_on_the_results": {"notes": ["Harmonic phonons in the learned potential PET-OMat, which learned PBE, from moving each atom in a supercell at least 16 Å across. The potential itself relaxed the crystal, to 21.67 Å³ per atom, and every value here is for that structure, which DFT didn't relax. The potential has no electric fields, so a polar insulator's LO–TO splitting is missing, and the top of its spectrum may be too low.", "Stability: no mode is imaginary at the wavevectors that were calculated, and the interpolation finds none between them, though it can miss a weak instability to a uniform strain.", "At Γ the optical modes are at 69 (×2), 84, 106, 149 (×2), 243 (×2), 271 (×2), 287, 287, 302, 310, 362, 422, 428 (×2), 459 (×2) and 460 cm⁻¹. The whole spectrum's top is 478 cm⁻¹.", "On the zone's boundary, where a wave doubles the cell, the lowest mode at each point is 54 cm⁻¹ at q = (1/2, 1/2, 0), 54 cm⁻¹ at q = (0, 0, 1) and 59 cm⁻¹ at q = (1/2, 0, 1/2). The softest has 85% of its kinetic energy on Cd and 14% on P. Cd moves furthest. Here q is in the reciprocal axes of the conventional cell.", "Branches, with each element's share of their kinetic energy: 18 from 0 to 362 cm⁻¹ (52% P, 33% Cd, 15% Si); 6 from 418 to 478 cm⁻¹ (56% Si, 44% P). The gap between them is 56 cm⁻¹ wide, and the frequency of its upper edge is 1.15 times that of its lower edge.", "The mean frequency is 254 cm⁻¹. By element it is 97 for Cd, 336 for Si and 292 for P. At 298 K the root-mean-square displacement along one axis, averaged over all directions, is 0.113 Å for Cd, 0.084 Å for Si and 0.090 Å for P.", "The zero-point energy is 47.2 meV per atom, and the vibrational free energy, with it, is 5 meV per atom at 298 K, −108 at 600 K and −315 at 1000 K. At 298 K the entropy is 27.2 and the heat capacity at constant volume 21.5 J/(K·mol of atoms), which is 86% of 3R. These leave out anharmonicity, thermal expansion and any part of the electrons or spins.", "Along (ζ, 0, 0), ζ = 0: 0 (×3), 69 (×2), 84, 106, 149 (×2), 243 (×2), 271 (×2), 287, 287, 302, 310, 362, 422, 428 (×2), 459 (×2), 460; ζ = 1/4*: 41, 47, 69, 74, 75, 87, 118, 150, 152, 225, 239, 260, 266, 290, 295, 302, 315, 358, 419, 432, 435, 458, 463, 470; ζ = 1/2: 55, 64, 66, 78, 91, 100, 138, 154, 170, 210, 234, 249, 251, 282, 296, 297, 328, 353, 421, 435, 446, 455, 465, 477; ζ = 3/4*: 55, 62, 68, 73, 82, 83, 147, 151, 199, 209, 236, 239, 255, 267, 288, 291, 338, 347, 440, 445, 454, 455, 459, 469; ζ = 1: 54 (×2), 68 (×2), 74 (×2), 148 (×2), 203 (×2), 241 (×2), 266 (×2), 283 (×2), 343 (×2), 451 (×2), 458 (×2), 459 (×2).", "Along (ζ, ζ, 0), ζ = 0: as above; ζ = 1/8*: 28, 33, 56, 69, 73, 86, 112, 148, 152, 232, 242, 266, 268, 290, 290, 304, 313, 360, 420, 429, 434, 459, 460, 467; ζ = 1/4: 52, 56, 66, 69, 87, 92, 128, 151, 156, 218, 241, 257, 263, 285, 296, 304, 320, 358, 420, 431, 441, 460, 460, 478; ζ = 3/8*: 56, 58, 70, 71, 74, 86, 140, 155, 174, 211, 246, 252, 264, 276, 293, 296, 334, 356, 427, 436, 444, 460, 461, 471; ζ = 1/2: 54 (×2), 64 (×2), 79 (×2), 148 (×2), 199 (×2), 250 (×2), 272 (×2), 288 (×2), 348 (×2), 438 (×2), 450 (×2), 462 (×2).", "Along (0, 0, ζ), ζ = 0: as above; ζ = 1/4*: 28 (×2), 39, 68 (×2), 83, 110, 149 (×2), 242 (×2), 270 (×2), 286, 288, 294, 316, 359, 428, 432 (×2), 459 (×2), 465; ζ = 1/2: 49 (×2), 62, 67 (×2), 78, 129, 149 (×2), 241 (×2), 269 (×2), 273, 283, 288, 326, 354, 438, 440 (×2), 458 (×2), 472; ζ = 3/4*: 55 (×2), 67, 71 (×2), 72, 148 (×2), 162, 241 (×2), 242, 267 (×2), 281, 287, 335, 349, 447, 448 (×2), 458 (×2), 470; ζ = 1: 54 (×2), 68 (×2), 74 (×2), 148 (×2), 203 (×2), 241 (×2), 266 (×2), 283 (×2), 343 (×2), 451 (×2), 458 (×2), 459 (×2)."]}, "run_times": {"this_calculation": ["The learned potential PET-OMat, relaxation, and finite-displacement phonons in a supercell (256 atoms, 48 displacements): 32 s on 4 vCPUs (AMD EPYC).", "phonopy, phonon spectrum and thermal properties from given force constants (8 atoms): 2 s on 4 vCPUs (Intel Xeon).", "phonopy, phonon dispersion from given force constants (8 atoms): 2 s on 4 vCPUs (Intel Xeon).", "Together these used 2.4 vCPU-minutes."]}}